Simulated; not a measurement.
{"material": "amorphous Ti₀.₈La₀.₂O₁.₃₈N₀.₃₅ on 4H-SiC", "family": "amorphous insulators on GaN and silicon carbide", "design": {"channel": "4H-SiC", "host": "Ti", "guest": "La", "share": 0.2, "nitrogen": 0.2}, "what": "one periodic stack of amorphous Ti₀.₈La₀.₂O₁.₃₈N₀.₃₅ and 4H-SiC(0001), with two interfaces", "formula": "La7Ti29C120H24N15O58Si120", "method": "Quenched from the melt with the learned potential PET-MAD, and partly relaxed in r²SCAN with the channel's inner planes held. The barriers use this stack's line-up, HSE06 edges for the channel, and dielectric-dependent PBE0 edges for the vibrating glass. The channel is two mirrored halves, whose backs are capped with hydrogen and face each other across a gap.", "check_against_measurements": {"summary": "Barriers for holes were compared with 18 photoemission values from three groups, mostly of simple oxides on GaN. A change of insulator within one group's values was 0.63 eV off, against 1.03 eV for predicting no change, but among the metal oxides alone it was hardly better than predicting no change. Barriers for electrons failed the same check (1.6 eV off, no better than no change), and oxynitrides, the interface's own dipole and the other properties are unchecked.", "properties": {"barrier for holes": {"bar": "missed, with an error in a change of 0.63 eV, where 0.5 was allowed and predicting no change gives 1.03", "least_change_taken_as_resolved": "0.65 eV"}}, "failed": {"barrier for electrons": "an error in a change of 1.63 eV, against a bar of 0.50 and 1.60 for predicting no change"}}, "known_limit": "Against 12 measured cases on GaN and SiC, ten of this method's conduction edges were within about 0.8 eV, as often high as low. MgO's was about 3 eV too low, and that of an oxide of Al and Ti 1.5 eV too high. So a change in the barrier for electrons between insulators was no better than predicting none.", "caveats": ["By our own rule, a cell is partly crystallised if its cations' strongest Bragg peak is over half a perfect crystal's. Glassy ones have 0.15 to 0.4 of it, and some lie between.", "The hybrid's gaps of these glasses can miss those of real films by about 2 eV either way. Silica's is 9.9 eV against a measured 8.9 (Afanas'ev and Stesmans, 2000), and MgO's barriers on GaN are 2.3 eV for holes and 0.1 for electrons, against a measured 1.2 and 2.8 (Supardan and colleagues, 2019)."], "quench_ps": 13.8, "partly_crystallised": false, "strongest_bragg_peak_of_the_cations": 0.187, "barriers_ev": {"electrons": -1.013, "holes": 1.435}, "r2scan_gap_at_one_k_point_ev": 1.556, "largest_force_left_ev_angstrom": 0.11, "structure_from_learned_potential": {"lattice_angstrom": [[9.228, 5.328, 0.0], [-9.228, 5.328, 0.0], [0.0, 0.0, 43.774]], "sites_fractional": [["Si", 0.996, 0.5003, 0.6262], ["Si", 0.1641, 0.8394, 0.6273], ["Si", 0.9963, 0.9997, 0.6261], ["Si", 0.1621, 0.3357, 0.6259], ["Si", 0.33, 0.6672, 0.6266], ["Si", 0.3337, 0.1704, 0.6269], ["Si", 0.4974, 0.4995, 0.6263], ["Si", 0.6667, 0.8374, 0.626], ["Si", 0.497, 0.0031, 0.6268], ["Si", 0.6635, 0.3343, 0.6264], ["Si", 0.8342, 0.6687, 0.6258], ["Si", 0.8306, 0.169, 0.625], ["C", 0.1632, 0.6699, 0.6131], ["C", 0.3311, 0.0022, 0.6123], ["C", 0.1653, 0.1682, 0.613], ["C", 0.3314, 0.5008, 0.612], ["C", 0.4983, 0.836, 0.6124], ["C", 0.4982, 0.3345, 0.6114], ["C", 0.6655, 0.6683, 0.6127], ["C", 0.8322, 0.0024, 0.611], ["C", 0.663, 0.1676, 0.6116], ["C", 0.8306, 0.5006, 0.6116], ["C", 0.9987, 0.835, 0.6113], ["C", 0.9973, 0.3358, 0.6109], ["Si", 0.1658, 0.6674, 0.5692], ["Si", 0.3329, 0.0003, 0.5689], ["Si", 0.1666, 0.167, 0.5691], ["Si", 0.333, 0.4999, 0.5688], ["Si", 0.4998, 0.8341, 0.569], ["Si", 0.4996, 0.3333, 0.5686], ["Si", 0.6664, 0.6669, 0.5689], ["Si", 0.8331, 0.0003, 0.5684], ["Si", 0.6657, 0.1666, 0.5686], ["Si", 0.8328, 0.4999, 0.5686], ["Si", 1.0, 0.8335, 0.5685], ["Si", 0.9996, 0.3339, 0.5683], ["C", 0.1667, 0.5, 0.5543], ["C", 0.3333, 0.8333, 0.5543], ["C", 0.1667, 1.0, 0.5543], ["C", 0.3333, 0.3333, 0.5543], ["C", 0.5, 0.6667, 0.5543], ["C", 0.5, 0.1667, 0.5543], ["C", 0.6667, 0.5, 0.5543], ["C", 0.8333, 0.8333, 0.5543], ["C", 0.6667, 1.0, 0.5543], ["C", 0.8333, 0.3333, 0.5543], ["C", 0.0, 0.6667, 0.5543], ["C", 0.0, 0.1667, 0.5543], ["Si", 0.1667, 0.5, 0.511], ["Si", 0.3333, 0.8333, 0.511], ["Si", 0.1667, 1.0, 0.511], ["Si", 0.3333, 0.3333, 0.511], ["Si", 0.5, 0.6667, 0.511], ["Si", 0.5, 0.1667, 0.511], ["Si", 0.6667, 0.5, 0.511], ["Si", 0.8333, 0.8333, 0.511], ["Si", 0.6667, 1.0, 0.511], ["Si", 0.8333, 0.3333, 0.511], ["Si", 0.0, 0.6667, 0.511], ["Si", 0.0, 0.1667, 0.511], ["C", 0.1667, 0.6667, 0.4966], ["C", 0.3333, 0.0, 0.4966], ["C", 0.1667, 0.1667, 0.4966], ["C", 0.3333, 0.5, 0.4966], ["C", 0.5, 0.8333, 0.4966], ["C", 0.5, 0.3333, 0.4966], ["C", 0.6667, 0.6667, 0.4966], ["C", 0.8333, 0.0, 0.4966], ["C", 0.6667, 0.1667, 0.4966], ["C", 0.8333, 0.5, 0.4966], ["C", 0.0, 0.8333, 0.4966], ["C", 0.0, 0.3333, 0.4966], ["Si", 0.1667, 0.6667, 0.4535], ["Si", 0.3333, 0.0, 0.4535], ["Si", 0.1667, 0.1667, 0.4535], ["Si", 0.3333, 0.5, 0.4535], ["Si", 0.5, 0.8333, 0.4535], ["Si", 0.5, 0.3333, 0.4535], ["Si", 0.6667, 0.6667, 0.4535], ["Si", 0.8333, 0.0, 0.4535], ["Si", 0.6667, 0.1667, 0.4535], ["Si", 0.8333, 0.5, 0.4535], ["Si", 0.0, 0.8333, 0.4535], ["Si", 0.0, 0.3333, 0.4535], ["C", 1.0, 0.5, 0.4392], ["C", 0.1667, 0.8333, 0.4392], ["C", 0.0, 0.0, 0.4392], ["C", 0.1667, 0.3333, 0.4392], ["C", 0.3333, 0.6667, 0.4392], ["C", 0.3333, 0.1667, 0.4392], ["C", 0.5, 0.5, 0.4392], ["C", 0.6667, 0.8333, 0.4392], ["C", 0.5, 1.0, 0.4392], ["C", 0.6667, 0.3333, 0.4392], ["C", 0.8333, 0.6667, 0.4392], ["C", 0.8333, 0.1667, 0.4392], ["Si", 1.0, 0.5, 0.396], ["Si", 0.1667, 0.8333, 0.396], ["Si", 0.0, 0.0, 0.396], ["Si", 0.1667, 0.3333, 0.396], ["Si", 0.3333, 0.6667, 0.396], ["Si", 0.3333, 0.1667, 0.396], ["Si", 0.5, 0.5, 0.396], ["Si", 0.6667, 0.8333, 0.396], ["Si", 0.5, 1.0, 0.396], ["Si", 0.6667, 0.3333, 0.396], ["Si", 0.8333, 0.6667, 0.396], ["Si", 0.8333, 0.1667, 0.396], ["C", 0.1667, 0.6667, 0.3816], ["C", 0.3333, 0.0, 0.3816], ["C", 0.1667, 0.1667, 0.3816], ["C", 0.3333, 0.5, 0.3816], ["C", 0.5, 0.8333, 0.3816], ["C", 0.5, 0.3333, 0.3816], ["C", 0.6667, 0.6667, 0.3816], ["C", 0.8333, 0.0, 0.3816], ["C", 0.6667, 0.1667, 0.3816], ["C", 0.8333, 0.5, 0.3816], ["C", 0.0, 0.8333, 0.3816], ["C", 0.0, 0.3333, 0.3816], ["H", 0.1667, 0.6667, 0.3571], ["H", 0.3333, 0.0, 0.3571], ["H", 0.1667, 0.1667, 0.3571], ["H", 0.3333, 0.5, 0.3571], ["H", 0.5, 0.8333, 0.3571], ["H", 0.5, 0.3333, 0.3571], ["H", 0.6667, 0.6667, 0.3571], ["H", 0.8333, 0.0, 0.3571], ["H", 0.6667, 0.1667, 0.3571], ["H", 0.8333, 0.5, 0.3571], ["H", 0.0, 0.8333, 0.3571], ["H", 0.0, 0.3333, 0.3571], ["Si", 0.0024, 0.5033, 0.9979], ["Si", 0.1677, 0.834, 0.9999], ["Si", 0.0007, 0.9999, 0.0011], ["Si", 0.1715, 0.333, 0.9996], ["Si", 0.3356, 0.6711, 0.0001], ["Si", 0.3371, 0.167, 0.0012], ["Si", 0.5015, 0.5024, 0.9986], ["Si", 0.6687, 0.8386, 0.9991], ["Si", 0.5041, 0.0062, 0.9998], ["Si", 0.6688, 0.3363, 0.9987], ["Si", 0.8359, 0.6685, 0.0007], ["Si", 0.8365, 0.1676, 0.9999], ["C", 0.1681, 0.6678, 0.0141], ["C", 0.3352, 0.0001, 0.0144], ["C", 0.1693, 0.1664, 0.015], ["C", 0.3353, 0.5029, 0.0135], ["C", 0.5032, 0.8376, 0.0141], ["C", 0.5019, 0.3359, 0.0138], ["C", 0.6685, 0.6705, 0.0132], ["C", 0.8342, 0.0009, 0.0146], ["C", 0.6706, 0.1704, 0.0141], ["C", 0.8352, 0.5015, 0.014], ["C", 0.0017, 0.8342, 0.0148], ["C", 0.0037, 0.3358, 0.0129], ["Si", 0.1666, 0.6665, 0.0572], ["Si", 0.3336, 0.9997, 0.0576], ["Si", 0.1672, 0.1667, 0.0578], ["Si", 0.3335, 0.5004, 0.057], ["Si", 0.5008, 0.8342, 0.0573], ["Si", 0.5005, 0.334, 0.0572], ["Si", 0.6669, 0.6674, 0.057], ["Si", 0.833, 0.9999, 0.0576], ["Si", 0.6674, 0.1675, 0.0572], ["Si", 0.8337, 0.5, 0.0571], ["Si", 0.0003, 0.8333, 0.0577], ["Si", 0.0007, 0.3341, 0.0568], ["C", 0.1667, 0.5, 0.0718], ["C", 0.3333, 0.8333, 0.0718], ["C", 0.1667, 1.0, 0.0718], ["C", 0.3333, 0.3333, 0.0718], ["C", 0.5, 0.6667, 0.0718], ["C", 0.5, 0.1667, 0.0718], ["C", 0.6667, 0.5, 0.0718], ["C", 0.8333, 0.8333, 0.0718], ["C", 0.6667, 1.0, 0.0718], ["C", 0.8333, 0.3333, 0.0718], ["C", 0.0, 0.6667, 0.0718], ["C", 0.0, 0.1667, 0.0718], ["Si", 0.1667, 0.5, 0.115], ["Si", 0.3333, 0.8333, 0.115], ["Si", 0.1667, 1.0, 0.115], ["Si", 0.3333, 0.3333, 0.115], ["Si", 0.5, 0.6667, 0.115], ["Si", 0.5, 0.1667, 0.115], ["Si", 0.6667, 0.5, 0.115], ["Si", 0.8333, 0.8333, 0.115], ["Si", 0.6667, 1.0, 0.115], ["Si", 0.8333, 0.3333, 0.115], ["Si", 0.0, 0.6667, 0.115], ["Si", 0.0, 0.1667, 0.115], ["C", 0.1667, 0.6667, 0.1294], ["C", 0.3333, 0.0, 0.1294], ["C", 0.1667, 0.1667, 0.1294], ["C", 0.3333, 0.5, 0.1294], ["C", 0.5, 0.8333, 0.1294], ["C", 0.5, 0.3333, 0.1294], ["C", 0.6667, 0.6667, 0.1294], ["C", 0.8333, 0.0, 0.1294], ["C", 0.6667, 0.1667, 0.1294], ["C", 0.8333, 0.5, 0.1294], ["C", 0.0, 0.8333, 0.1294], ["C", 0.0, 0.3333, 0.1294], ["Si", 0.1667, 0.6667, 0.1726], ["Si", 0.3333, 0.0, 0.1726], ["Si", 0.1667, 0.1667, 0.1726], ["Si", 0.3333, 0.5, 0.1726], ["Si", 0.5, 0.8333, 0.1726], ["Si", 0.5, 0.3333, 0.1726], ["Si", 0.6667, 0.6667, 0.1726], ["Si", 0.8333, 0.0, 0.1726], ["Si", 0.6667, 0.1667, 0.1726], ["Si", 0.8333, 0.5, 0.1726], ["Si", 0.0, 0.8333, 0.1726], ["Si", 0.0, 0.3333, 0.1726], ["C", 1.0, 0.5, 0.1868], ["C", 0.1667, 0.8333, 0.1868], ["C", 0.0, 0.0, 0.1868], ["C", 0.1667, 0.3333, 0.1868], ["C", 0.3333, 0.6667, 0.1868], ["C", 0.3333, 0.1667, 0.1868], ["C", 0.5, 0.5, 0.1868], ["C", 0.6667, 0.8333, 0.1868], ["C", 0.5, 1.0, 0.1868], ["C", 0.6667, 0.3333, 0.1868], ["C", 0.8333, 0.6667, 0.1868], ["C", 0.8333, 0.1667, 0.1868], ["Si", 1.0, 0.5, 0.2301], ["Si", 0.1667, 0.8333, 0.2301], ["Si", 0.0, 0.0, 0.2301], ["Si", 0.1667, 0.3333, 0.2301], ["Si", 0.3333, 0.6667, 0.2301], ["Si", 0.3333, 0.1667, 0.2301], ["Si", 0.5, 0.5, 0.2301], ["Si", 0.6667, 0.8333, 0.2301], ["Si", 0.5, 1.0, 0.2301], ["Si", 0.6667, 0.3333, 0.2301], ["Si", 0.8333, 0.6667, 0.2301], ["Si", 0.8333, 0.1667, 0.2301], ["C", 0.1667, 0.6667, 0.2445], ["C", 0.3333, 0.0, 0.2445], ["C", 0.1667, 0.1667, 0.2445], ["C", 0.3333, 0.5, 0.2445], ["C", 0.5, 0.8333, 0.2445], ["C", 0.5, 0.3333, 0.2445], ["C", 0.6667, 0.6667, 0.2445], ["C", 0.8333, 0.0, 0.2445], ["C", 0.6667, 0.1667, 0.2445], ["C", 0.8333, 0.5, 0.2445], ["C", 0.0, 0.8333, 0.2445], ["C", 0.0, 0.3333, 0.2445], ["H", 0.1667, 0.6667, 0.2689], ["H", 0.3333, 0.0, 0.2689], ["H", 0.1667, 0.1667, 0.2689], ["H", 0.3333, 0.5, 0.2689], ["H", 0.5, 0.8333, 0.2689], ["H", 0.5, 0.3333, 0.2689], ["H", 0.6667, 0.6667, 0.2689], ["H", 0.8333, 0.0, 0.2689], ["H", 0.6667, 0.1667, 0.2689], ["H", 0.8333, 0.5, 0.2689], ["H", 0.0, 0.8333, 0.2689], ["H", 0.0, 0.3333, 0.2689], ["O", 0.1357, 0.4549, 0.7221], ["O", 0.8669, 0.5403, 0.9057], ["O", 0.8555, 0.8626, 0.7183], ["Ti", 0.4862, 0.3481, 0.6917], ["O", 0.4172, 0.0072, 0.7858], ["O", 0.8544, 0.6695, 0.6633], ["O", 0.3229, 0.8614, 0.7146], ["O", 0.1543, 0.8266, 0.9625], ["O", 0.9262, 0.6654, 0.8364], ["O", 0.5749, 0.8944, 0.8516], ["Ti", 0.8551, 0.0203, 0.9337], ["Ti", 0.4784, 0.6748, 0.7754], ["O", 0.6661, 0.4913, 0.7141], ["O", 0.1221, 0.8895, 0.7895], ["Ti", 0.4026, 0.7846, 0.8763], ["O", 0.5654, 0.497, 0.8745], ["La", 0.8189, 0.4317, 0.8006], ["Ti", 0.6672, 0.1826, 0.6911], ["O", 0.3479, 0.1775, 0.6647], ["O", 0.071, 0.1961, 0.7648], ["O", 0.1508, 0.9745, 0.7233], ["N", 0.1752, 0.3521, 0.8252], ["Ti", 0.175, 0.5388, 0.8311], ["O", 0.7522, 0.0677, 0.9041], ["Ti", 0.0057, 0.3351, 0.6896], ["Ti", 0.7716, 0.9549, 0.8704], ["N", 0.76, 0.7928, 0.8472], ["O", 0.5139, 0.7501, 0.9061], ["N", 0.2032, 0.7216, 0.8635], ["Ti", 0.1597, 0.1482, 0.9438], ["N", 0.3813, 0.9096, 0.9077], ["O", 0.8214, 0.8763, 0.9054], ["Ti", 0.772, 0.6652, 0.7387], ["O", 0.5235, 0.5694, 0.811], ["O", 0.3336, 0.1558, 0.963], ["Ti", 0.4814, 0.9086, 0.813], ["O", 0.0824, 0.5497, 0.7965], ["N", 0.3864, 0.2464, 0.8371], ["Ti", 0.5012, 0.184, 0.7607], ["O", 0.933, 0.0948, 0.8503], ["La", 0.6604, 0.6295, 0.9246], ["O", 0.9459, 0.9798, 0.7943], ["Ti", 0.2866, 0.0425, 0.8177], ["O", 0.8765, 0.2338, 0.8009], ["Ti", 0.4778, 0.844, 0.9399], ["O", 0.2552, 0.0876, 0.9078], ["Ti", 0.5616, 0.6372, 0.8489], ["O", 0.3351, 0.4579, 0.7708], ["O", 0.3369, 0.3366, 0.7157], ["Ti", 0.8407, 0.0118, 0.6855], ["O", 0.0044, 0.4582, 0.8555], ["O", 0.388, 0.9835, 0.844], ["La", 0.8041, 0.3075, 0.9251], ["O", 0.5094, 0.5107, 0.9617], ["N", 0.8267, 0.1694, 0.6643], ["Ti", 0.2222, 0.909, 0.8804], ["O", 0.8302, 0.3383, 0.7106], ["O", 0.1635, 0.8662, 0.6652], ["O", 0.4906, 0.0142, 0.665], ["N", 0.9468, 0.668, 0.7174], ["O", 0.971, 0.1708, 0.7118], ["Ti", 0.4207, 0.0863, 0.9304], ["La", 0.4773, 0.7598, 0.7015], ["Ti", 0.3958, 0.3513, 0.7998], ["O", 0.3643, 0.7005, 0.7506], ["O", 0.6065, 0.8858, 0.7877], ["O", 0.981, 0.4878, 0.6641], ["O", 0.6697, 0.0131, 0.7115], ["O", 0.6035, 0.6872, 0.7457], ["O", 0.3703, 0.6006, 0.8592], ["O", 0.1861, 0.3155, 0.9627], ["Ti", 0.5466, 0.3132, 0.8657], ["O", 0.14, 0.3392, 0.6628], ["La", 0.1801, 0.2212, 0.8704], ["O", 0.3518, 0.7236, 0.8095], ["La", 0.7927, 0.0728, 0.7571], ["N", 0.9778, 0.9814, 0.6649], ["O", 0.4954, 0.4853, 0.6637], ["Ti", 0.9945, 0.6166, 0.8705], ["N", 0.5049, 0.0154, 0.9602], ["Ti", 0.1116, 0.0287, 0.764], ["O", 0.3281, 0.6649, 0.663], ["O", 0.6775, 0.2135, 0.7654], ["La", 0.1556, 0.7225, 0.7551], ["Ti", 0.3328, 0.007, 0.6945], ["O", 0.8382, 0.1578, 0.9624], ["O", 0.8458, 0.6744, 0.9624], ["Ti", 0.9966, 0.8451, 0.6932], ["Ti", 0.9997, 0.6709, 0.9412], ["O", 0.552, 0.228, 0.9033], ["O", 0.674, 0.8491, 0.6635], ["N", 0.9981, 0.5162, 0.9587], ["N", 0.9978, 0.0045, 0.9618], ["O", 0.0373, 0.1628, 0.9146], ["O", 0.6675, 0.8523, 0.9602], ["N", 0.4877, 0.1717, 0.7159], ["O", 0.696, 0.3407, 0.8458], ["N", 0.2906, 0.1647, 0.7792], ["Ti", 0.945, 0.848, 0.8262], ["Ti", 0.2088, 0.3526, 0.7402], ["O", 0.3496, 0.693, 0.9626], ["O", 0.0618, 0.7862, 0.9011], ["O", 0.6679, 0.3348, 0.9618], ["O", 0.5585, 0.364, 0.7808], ["Ti", 0.8357, 0.5087, 0.6912], ["Ti", 0.0094, 0.1914, 0.8101], ["N", 0.1257, 0.9746, 0.8473], ["O", 0.8357, 0.6494, 0.7743], ["N", 0.6602, 0.3336, 0.6659]]}, "structure_after_r2scan": {"lattice_angstrom": [[9.228, 5.328, 0.0], [-9.228, 5.328, 0.0], [0.0, 0.0, 43.774]], "sites_fractional": [["Si", 0.9972, 0.5004, 0.6263], ["Si", 0.1655, 0.8385, 0.6272], ["Si", 0.9966, 0.9982, 0.6266], ["Si", 0.1627, 0.3357, 0.6261], ["Si", 0.3305, 0.6666, 0.6265], ["Si", 0.3344, 0.1697, 0.6272], ["Si", 0.498, 0.499, 0.6265], ["Si", 0.6665, 0.8358, 0.6257], ["Si", 0.4979, 0.0023, 0.6267], ["Si", 0.6637, 0.3339, 0.6265], ["Si", 0.8353, 0.6682, 0.6262], ["Si", 0.8315, 0.1697, 0.6242], ["C", 0.164, 0.6694, 0.6131], ["C", 0.3321, 0.0019, 0.6124], ["C", 0.1655, 0.1677, 0.6135], ["C", 0.3321, 0.5003, 0.6121], ["C", 0.4986, 0.8351, 0.6124], ["C", 0.4984, 0.3342, 0.6116], ["C", 0.6664, 0.6674, 0.6129], ["C", 0.8328, 0.0018, 0.6111], ["C", 0.6633, 0.1675, 0.6115], ["C", 0.8313, 0.5005, 0.612], ["C", 0.9994, 0.8343, 0.6116], ["C", 0.9986, 0.3362, 0.6108], ["Si", 0.1659, 0.6673, 0.5692], ["Si", 0.3331, 0.0002, 0.5689], ["Si", 0.1665, 0.1667, 0.5693], ["Si", 0.3331, 0.4997, 0.5689], ["Si", 0.4997, 0.8339, 0.5689], ["Si", 0.4996, 0.3332, 0.5687], ["Si", 0.6666, 0.6665, 0.569], ["Si", 0.8334, 0.0002, 0.5683], ["Si", 0.6656, 0.1666, 0.5685], ["Si", 0.8328, 0.4998, 0.5687], ["Si", 0.0, 0.8334, 0.5686], ["Si", 0.9998, 0.3341, 0.5682], ["C", 0.1667, 0.5, 0.5543], ["C", 0.3333, 0.8333, 0.5543], ["C", 0.1667, 1.0, 0.5543], ["C", 0.3333, 0.3333, 0.5543], ["C", 0.5, 0.6667, 0.5543], ["C", 0.5, 0.1667, 0.5543], ["C", 0.6667, 0.5, 0.5543], ["C", 0.8333, 0.8333, 0.5543], ["C", 0.6667, 1.0, 0.5543], ["C", 0.8333, 0.3333, 0.5543], ["C", 0.0, 0.6667, 0.5543], ["C", 0.0, 0.1667, 0.5543], ["Si", 0.1667, 0.5, 0.511], ["Si", 0.3333, 0.8333, 0.511], ["Si", 0.1667, 1.0, 0.511], ["Si", 0.3333, 0.3333, 0.511], ["Si", 0.5, 0.6667, 0.511], ["Si", 0.5, 0.1667, 0.511], ["Si", 0.6667, 0.5, 0.511], ["Si", 0.8333, 0.8333, 0.511], ["Si", 0.6667, 1.0, 0.511], ["Si", 0.8333, 0.3333, 0.511], ["Si", 0.0, 0.6667, 0.511], ["Si", 0.0, 0.1667, 0.511], ["C", 0.1667, 0.6667, 0.4966], ["C", 0.3333, 0.0, 0.4966], ["C", 0.1667, 0.1667, 0.4966], ["C", 0.3333, 0.5, 0.4966], ["C", 0.5, 0.8333, 0.4966], ["C", 0.5, 0.3333, 0.4966], ["C", 0.6667, 0.6667, 0.4966], ["C", 0.8333, 0.0, 0.4966], ["C", 0.6667, 0.1667, 0.4966], ["C", 0.8333, 0.5, 0.4966], ["C", 0.0, 0.8333, 0.4966], ["C", 0.0, 0.3333, 0.4966], ["Si", 0.1667, 0.6667, 0.4535], ["Si", 0.3333, 0.0, 0.4535], ["Si", 0.1667, 0.1667, 0.4535], ["Si", 0.3333, 0.5, 0.4535], ["Si", 0.5, 0.8333, 0.4535], ["Si", 0.5, 0.3333, 0.4535], ["Si", 0.6667, 0.6667, 0.4535], ["Si", 0.8333, 0.0, 0.4535], ["Si", 0.6667, 0.1667, 0.4535], ["Si", 0.8333, 0.5, 0.4535], ["Si", 0.0, 0.8333, 0.4535], ["Si", 0.0, 0.3333, 0.4535], ["C", 1.0, 0.5, 0.4392], ["C", 0.1667, 0.8333, 0.4392], ["C", 0.0, 0.0, 0.4392], ["C", 0.1667, 0.3333, 0.4392], ["C", 0.3333, 0.6667, 0.4392], ["C", 0.3333, 0.1667, 0.4392], ["C", 0.5, 0.5, 0.4392], ["C", 0.6667, 0.8333, 0.4392], ["C", 0.5, 1.0, 0.4392], ["C", 0.6667, 0.3333, 0.4392], ["C", 0.8333, 0.6667, 0.4392], ["C", 0.8333, 0.1667, 0.4392], ["Si", 1.0, 0.5, 0.396], ["Si", 0.1667, 0.8333, 0.396], ["Si", 0.0, 0.0, 0.396], ["Si", 0.1667, 0.3333, 0.396], ["Si", 0.3333, 0.6667, 0.396], ["Si", 0.3333, 0.1667, 0.396], ["Si", 0.5, 0.5, 0.396], ["Si", 0.6667, 0.8333, 0.396], ["Si", 0.5, 1.0, 0.396], ["Si", 0.6667, 0.3333, 0.396], ["Si", 0.8333, 0.6667, 0.396], ["Si", 0.8333, 0.1667, 0.396], ["C", 0.1667, 0.6667, 0.3816], ["C", 0.3333, 0.0, 0.3816], ["C", 0.1667, 0.1667, 0.3816], ["C", 0.3333, 0.5, 0.3816], ["C", 0.5, 0.8333, 0.3816], ["C", 0.5, 0.3333, 0.3816], ["C", 0.6667, 0.6667, 0.3816], ["C", 0.8333, 0.0, 0.3816], ["C", 0.6667, 0.1667, 0.3816], ["C", 0.8333, 0.5, 0.3816], ["C", 0.0, 0.8333, 0.3816], ["C", 0.0, 0.3333, 0.3816], ["H", 0.1667, 0.6667, 0.3571], ["H", 0.3333, 0.0, 0.3571], ["H", 0.1667, 0.1667, 0.3571], ["H", 0.3333, 0.5, 0.3571], ["H", 0.5, 0.8333, 0.3571], ["H", 0.5, 0.3333, 0.3571], ["H", 0.6667, 0.6667, 0.3571], ["H", 0.8333, 0.0, 0.3571], ["H", 0.6667, 0.1667, 0.3571], ["H", 0.8333, 0.5, 0.3571], ["H", 0.0, 0.8333, 0.3571], ["H", 0.0, 0.3333, 0.3571], ["Si", 0.001, 0.4989, 0.9982], ["Si", 0.166, 0.8298, 0.9998], ["Si", 0.9988, 0.9961, 0.0015], ["Si", 0.1701, 0.3297, 0.9997], ["Si", 0.3341, 0.667, 0.0004], ["Si", 0.3359, 0.1631, 0.0006], ["Si", 0.4999, 0.4985, 0.9988], ["Si", 0.668, 0.8343, 0.9993], ["Si", 0.5026, 0.0019, 0.9994], ["Si", 0.6679, 0.3337, 0.9989], ["Si", 0.8352, 0.6648, 0.0005], ["Si", 0.8354, 0.1635, 0.9998], ["C", 0.1672, 0.6646, 0.0141], ["C", 0.334, 0.9967, 0.0141], ["C", 0.1686, 0.1634, 0.0148], ["C", 0.334, 0.4995, 0.0136], ["C", 0.5023, 0.834, 0.014], ["C", 0.5003, 0.3322, 0.0137], ["C", 0.6679, 0.6669, 0.0131], ["C", 0.8329, 0.9977, 0.0148], ["C", 0.6696, 0.1672, 0.0137], ["C", 0.8344, 0.4987, 0.0142], ["C", 0.0006, 0.8309, 0.0148], ["C", 0.0024, 0.3319, 0.0129], ["Si", 0.1663, 0.666, 0.0572], ["Si", 0.3334, 0.9991, 0.0574], ["Si", 0.1672, 0.1661, 0.0577], ["Si", 0.3332, 0.4997, 0.0571], ["Si", 0.5007, 0.8338, 0.0573], ["Si", 0.5, 0.3332, 0.0571], ["Si", 0.6669, 0.6668, 0.057], ["Si", 0.8327, 0.9993, 0.0577], ["Si", 0.6672, 0.1668, 0.0571], ["Si", 0.8335, 0.4996, 0.0572], ["Si", 0.0001, 0.8327, 0.0577], ["Si", 0.0004, 0.3334, 0.0568], ["C", 0.1667, 0.5, 0.0718], ["C", 0.3333, 0.8333, 0.0718], ["C", 0.1667, 1.0, 0.0718], ["C", 0.3333, 0.3333, 0.0718], ["C", 0.5, 0.6667, 0.0718], ["C", 0.5, 0.1667, 0.0718], ["C", 0.6667, 0.5, 0.0718], ["C", 0.8333, 0.8333, 0.0718], ["C", 0.6667, 1.0, 0.0718], ["C", 0.8333, 0.3333, 0.0718], ["C", 0.0, 0.6667, 0.0718], ["C", 0.0, 0.1667, 0.0718], ["Si", 0.1667, 0.5, 0.115], ["Si", 0.3333, 0.8333, 0.115], ["Si", 0.1667, 1.0, 0.115], ["Si", 0.3333, 0.3333, 0.115], ["Si", 0.5, 0.6667, 0.115], ["Si", 0.5, 0.1667, 0.115], ["Si", 0.6667, 0.5, 0.115], ["Si", 0.8333, 0.8333, 0.115], ["Si", 0.6667, 1.0, 0.115], ["Si", 0.8333, 0.3333, 0.115], ["Si", 0.0, 0.6667, 0.115], ["Si", 0.0, 0.1667, 0.115], ["C", 0.1667, 0.6667, 0.1294], ["C", 0.3333, 0.0, 0.1294], ["C", 0.1667, 0.1667, 0.1294], ["C", 0.3333, 0.5, 0.1294], ["C", 0.5, 0.8333, 0.1294], ["C", 0.5, 0.3333, 0.1294], ["C", 0.6667, 0.6667, 0.1294], ["C", 0.8333, 0.0, 0.1294], ["C", 0.6667, 0.1667, 0.1294], ["C", 0.8333, 0.5, 0.1294], ["C", 0.0, 0.8333, 0.1294], ["C", 0.0, 0.3333, 0.1294], ["Si", 0.1667, 0.6667, 0.1726], ["Si", 0.3333, 0.0, 0.1726], ["Si", 0.1667, 0.1667, 0.1726], ["Si", 0.3333, 0.5, 0.1726], ["Si", 0.5, 0.8333, 0.1726], ["Si", 0.5, 0.3333, 0.1726], ["Si", 0.6667, 0.6667, 0.1726], ["Si", 0.8333, 0.0, 0.1726], ["Si", 0.6667, 0.1667, 0.1726], ["Si", 0.8333, 0.5, 0.1726], ["Si", 0.0, 0.8333, 0.1726], ["Si", 0.0, 0.3333, 0.1726], ["C", 1.0, 0.5, 0.1868], ["C", 0.1667, 0.8333, 0.1868], ["C", 0.0, 0.0, 0.1868], ["C", 0.1667, 0.3333, 0.1868], ["C", 0.3333, 0.6667, 0.1868], ["C", 0.3333, 0.1667, 0.1868], ["C", 0.5, 0.5, 0.1868], ["C", 0.6667, 0.8333, 0.1868], ["C", 0.5, 1.0, 0.1868], ["C", 0.6667, 0.3333, 0.1868], ["C", 0.8333, 0.6667, 0.1868], ["C", 0.8333, 0.1667, 0.1868], ["Si", 1.0, 0.5, 0.2301], ["Si", 0.1667, 0.8333, 0.2301], ["Si", 0.0, 0.0, 0.2301], ["Si", 0.1667, 0.3333, 0.2301], ["Si", 0.3333, 0.6667, 0.2301], ["Si", 0.3333, 0.1667, 0.2301], ["Si", 0.5, 0.5, 0.2301], ["Si", 0.6667, 0.8333, 0.2301], ["Si", 0.5, 1.0, 0.2301], ["Si", 0.6667, 0.3333, 0.2301], ["Si", 0.8333, 0.6667, 0.2301], ["Si", 0.8333, 0.1667, 0.2301], ["C", 0.1667, 0.6667, 0.2445], ["C", 0.3333, 0.0, 0.2445], ["C", 0.1667, 0.1667, 0.2445], ["C", 0.3333, 0.5, 0.2445], ["C", 0.5, 0.8333, 0.2445], ["C", 0.5, 0.3333, 0.2445], ["C", 0.6667, 0.6667, 0.2445], ["C", 0.8333, 0.0, 0.2445], ["C", 0.6667, 0.1667, 0.2445], ["C", 0.8333, 0.5, 0.2445], ["C", 0.0, 0.8333, 0.2445], ["C", 0.0, 0.3333, 0.2445], ["H", 0.1667, 0.6667, 0.2689], ["H", 0.3333, 0.0, 0.2689], ["H", 0.1667, 0.1667, 0.2689], ["H", 0.3333, 0.5, 0.2689], ["H", 0.5, 0.8333, 0.2689], ["H", 0.5, 0.3333, 0.2689], ["H", 0.6667, 0.6667, 0.2689], ["H", 0.8333, 0.0, 0.2689], ["H", 0.6667, 0.1667, 0.2689], ["H", 0.8333, 0.5, 0.2689], ["H", 0.0, 0.8333, 0.2689], ["H", 0.0, 0.3333, 0.2689], ["O", 0.1334, 0.4495, 0.7234], ["O", 0.8592, 0.5202, 0.9054], ["O", 0.8698, 0.859, 0.723], ["Ti", 0.4897, 0.346, 0.6913], ["O", 0.4356, 0.9992, 0.7872], ["O", 0.8568, 0.6695, 0.6641], ["O", 0.3316, 0.8571, 0.7149], ["O", 0.1508, 0.8182, 0.9623], ["O", 0.9217, 0.631, 0.8368], ["O", 0.5764, 0.8624, 0.8517], ["Ti", 0.8498, 0.0063, 0.9339], ["Ti", 0.4818, 0.6543, 0.7746], ["O", 0.669, 0.491, 0.715], ["O", 0.139, 0.8734, 0.7852], ["Ti", 0.3976, 0.7627, 0.8762], ["O", 0.5678, 0.484, 0.8735], ["La", 0.8247, 0.4035, 0.8026], ["Ti", 0.6619, 0.1833, 0.6917], ["O", 0.3502, 0.1755, 0.6651], ["O", 0.0762, 0.1801, 0.7634], ["O", 0.1609, 0.9743, 0.7208], ["N", 0.1838, 0.3289, 0.824], ["Ti", 0.1774, 0.5173, 0.8315], ["O", 0.7528, 0.0528, 0.9028], ["Ti", 0.0085, 0.3397, 0.6897], ["Ti", 0.776, 0.9375, 0.8699], ["N", 0.7663, 0.7753, 0.8441], ["O", 0.5046, 0.7282, 0.907], ["N", 0.1987, 0.6903, 0.8644], ["Ti", 0.1545, 0.1415, 0.9443], ["N", 0.3784, 0.8912, 0.9073], ["O", 0.8169, 0.8588, 0.9048], ["Ti", 0.7864, 0.6649, 0.7413], ["O", 0.5249, 0.5493, 0.8107], ["O", 0.3282, 0.146, 0.9623], ["Ti", 0.4844, 0.8862, 0.8131], ["O", 0.0844, 0.5281, 0.7967], ["N", 0.389, 0.2199, 0.8375], ["Ti", 0.5135, 0.1726, 0.7613], ["O", 0.937, 0.0767, 0.8499], ["La", 0.6556, 0.6099, 0.9249], ["O", 0.9578, 0.9648, 0.7932], ["Ti", 0.2893, 0.018, 0.8173], ["O", 0.8783, 0.2063, 0.8009], ["Ti", 0.476, 0.8309, 0.9397], ["O", 0.2432, 0.0587, 0.9065], ["Ti", 0.5607, 0.6229, 0.8477], ["O", 0.3377, 0.4404, 0.7707], ["O", 0.3375, 0.3301, 0.7153], ["Ti", 0.8364, 0.024, 0.6838], ["O", 0.0041, 0.4308, 0.8545], ["O", 0.3811, 0.9462, 0.8443], ["La", 0.7909, 0.2902, 0.926], ["O", 0.5047, 0.5045, 0.9619], ["N", 0.829, 0.1735, 0.6636], ["Ti", 0.2149, 0.8877, 0.8782], ["O", 0.8316, 0.3389, 0.71], ["O", 0.1662, 0.8633, 0.6653], ["O", 0.4956, 0.0143, 0.665], ["N", 0.9481, 0.6591, 0.7197], ["O", 0.9694, 0.1695, 0.7111], ["Ti", 0.4065, 0.0615, 0.9295], ["La", 0.4828, 0.7494, 0.7003], ["Ti", 0.3947, 0.3278, 0.8004], ["O", 0.3711, 0.6836, 0.7492], ["O", 0.6111, 0.8621, 0.7886], ["O", 0.9829, 0.4877, 0.6643], ["O", 0.6769, 0.0056, 0.7106], ["O", 0.611, 0.6788, 0.7452], ["O", 0.3685, 0.5785, 0.8588], ["O", 0.1817, 0.3092, 0.9627], ["Ti", 0.5491, 0.2992, 0.8658], ["O", 0.1415, 0.3408, 0.6631], ["La", 0.1768, 0.1913, 0.8699], ["O", 0.3538, 0.702, 0.8086], ["La", 0.7964, 0.044, 0.7567], ["N", 0.9764, 0.9758, 0.6659], ["O", 0.4978, 0.4859, 0.6641], ["Ti", 0.9902, 0.5866, 0.8709], ["N", 0.5024, 0.0065, 0.9595], ["Ti", 0.1197, 0.0109, 0.7626], ["O", 0.3284, 0.6641, 0.663], ["O", 0.6895, 0.2, 0.7635], ["La", 0.1603, 0.6947, 0.7536], ["Ti", 0.3308, 0.9977, 0.6947], ["O", 0.8359, 0.1483, 0.9621], ["O", 0.8459, 0.6682, 0.9621], ["Ti", 0.9954, 0.8469, 0.6924], ["Ti", 0.9994, 0.6606, 0.9408], ["O", 0.5406, 0.2122, 0.9038], ["O", 0.6755, 0.8479, 0.6631], ["N", 0.9961, 0.5076, 0.9588], ["N", 0.994, 0.9972, 0.962], ["O", 0.0352, 0.1487, 0.9141], ["O", 0.6681, 0.8464, 0.9602], ["N", 0.4937, 0.1678, 0.7158], ["O", 0.698, 0.3142, 0.8473], ["N", 0.2955, 0.1484, 0.7794], ["Ti", 0.9214, 0.7975, 0.8203], ["Ti", 0.2091, 0.3425, 0.74], ["O", 0.3463, 0.6847, 0.9627], ["O", 0.0598, 0.7606, 0.9], ["O", 0.6675, 0.334, 0.962], ["O", 0.5658, 0.3445, 0.7827], ["Ti", 0.8347, 0.5078, 0.6922], ["Ti", 0.0161, 0.169, 0.8093], ["N", 0.1263, 0.9443, 0.8443], ["O", 0.8409, 0.6655, 0.7806], ["N", 0.6584, 0.331, 0.6663]]}, "definitions": "The barrier for holes is the channel's valence edge less the insulator's, and that for electrons is the insulator's conduction edge less the channel's. By our own rule, the glass's valence edge passes over one filled level for every 20 anions, which in oxides usually puts it 0.2 to 0.7 eV under the highest, and with nitrogen can put it further. Its conduction edge passes over up to as many empty levels that are spread over fewer than ten atoms.", "run_times": ["r²SCAN and HSE06 on the channel's crystal (8 atoms): 8 s on 16 vCPUs (Intel Xeon).", "melt, quench and vibrations of the glass with PET-MAD, 6 runs (109 atoms): 1,960 to 2,066 s each on 4 vCPUs (AMD EPYC).", "r²SCAN relaxation of the glass in the DFT code, 6 runs (109 atoms): 260 to 819 s each on 16 vCPUs (AMD EPYC, Intel Xeon).", "levels of the glass in the DFT code, once with HSE06 and twice with dielectric-dependent PBE0, 6 runs (109 atoms): 395 to 1,138 s each on 16 vCPUs (AMD EPYC, Intel Xeon).", "melt and quench of the insulator on the channel with PET-MAD, 10 runs (277 atoms): 1,145 to 2,406 s each on 16 vCPUs (AMD EPYC).", "r²SCAN relaxation of the stack in the DFT code, 10 runs (373 atoms): 278 to 535 s each on 16 vCPUs (AMD EPYC, Intel Xeon)."]}